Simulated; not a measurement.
{"formula": "Ba4In2Te2Se5", "space_group": "P4/mbm", "property": "point defect", "of": {"defect": "La on Ba's site", "site": ["Ba", "4g", 0.155, 0.655, 0]}, "method": {"name": "HSE06 supercell at one k-point, with the atoms held where r²SCAN+rVV10 left them after a search in PBEsol, and corrected for its size", "program": "VASP 6.6.1, with our DFT code for the band gap and the permittivities, and pydefect 0.10.1 for the correction"}, "notes": ["Charges from +2 to −1 were calculated, in a supercell of 52 atoms whose images lie 12.2 Å apart. There, at one mean-value k-point, away from Γ, VASP relaxed 14 defect structures with PBEsol, and then, with r²SCAN+rVV10, the best at each charge that the defect held. A relaxation stops, often at its first step in the second functional, once it is predicted to gain under 4 meV more in the first or 8 meV in the second, and that gain is counted. One that runs out of steps may have up to 50 meV left. The size correction (after Kumagai and Oba) uses a static permittivity of 13.3 to 14.2 by axis. Of two sites it is on the one that is lowest at a charge of +1, by 0.45 eV in PBEsol. Its other charges were started only there, and on another site its levels may differ.", "The remaining notes are on the crystal's structure and ground state.", "The gap in r²SCAN+rVV10 is typically 20 to 30% too narrow, by our tests.", "With spin–orbit coupling a gap in r²SCAN+rVV10 is usually too narrow, so it needn't be nearer the real one than the gap without."], "caution": "Some of these results are doubtful; see the notes after them.", "values": {"stable_charges": null, "transition_levels": null}, "structure": {"cell": {"a": 8.605, "c": 11.338}, "sites": [["Ba", "4e", 0, 0, 0.2867], ["Ba", "4g", 0.155, 0.655, 0], ["In", "4f", 0, 0.5, 0.345], ["Te", "4h", 0.1815, 0.6815, 0.5], ["Se", "2a", 0, 0, 0], ["Se", "8k", 0.3408, 0.8408, 0.1977]], "relaxed_in": "r²SCAN+rVV10", "starting_structure": "a calculated one from the Materials Project"}, "ground_state": {"method": "r²SCAN+rVV10", "program": "our DFT code", "energy_above_hull_meV_per_atom": 0, "magnetic_order": "none"}, "notes_on_the_results": {"notes": ["VASP then ran HSE06 on five of the defect's structures and on the perfect cell, with the atoms held. Those are the states that were stable in r²SCAN or might become so, with any other spin that lay lowest in PBEsol but that neither of the two could hold, and the hybrid hasn't tested any other charge. The valence-band top is the perfect cell's highest level, moved by r²SCAN's step from its k-point to the true top, and the gap of 2.7 eV is HSE06's by our DFT code. These values leave out spin–orbit coupling, which narrows the ground state's gap by 0.14 eV.", "Its levels in HSE06 aren't settled, since not every run finished soundly.", "Counting from the valence-band top, the study from r²SCAN+rVV10's energies, in the same gap, has (+1/0) at 1.94 eV; (0/−1) unsettled at 2.24 eV. That study's energy at a charge of 0 isn't plain r²SCAN's, whose self-interaction tends to spread a carrier. The trapped electron's energy is taken from its orbital, as calculated in the same structure without that carrier. Not all of that study's levels are settled.", "These further numbers aren't settled. By HSE06's own states, at +1, 0 and −1, (+1/−1) lies 0.53 eV below the conduction-band bottom, and the metastable (+1/0) lies 0.46 eV below the conduction-band bottom.", "The remaining notes are on the crystal's structure and ground state.", "The ground state's band edges weren't searched for again with spin–orbit coupling, so its gap with that may be too wide."], "on_the_method": {"known_error": "Twenty donors' levels were 0.13 eV from measured ones on average, but the eight deeper than 0.1 eV were 0.3 off and the worst 1.2."}}, "run_times": {"this_property": ["Our DFT code, r²SCAN single point, 2 runs (26 atoms): 15 s (18 k-points) and 37 s (54 k-points) on 4 vCPUs (Intel Xeon 6975P-C).", "Our DFT code, r²SCAN single point with band energies, 3 runs (26 atoms, 18 k-points): from 27 s (bands at 4 k-points) to 97 s (bands at 16 k-points) on 4 vCPUs, summing to 2.8 min.", "Our DFT code, r²SCAN single point with band energies (26 atoms, 18 k-points, bands at 25 k-points): 4 s on one H100 GPU.", "Our DFT code, HSE06 single point with band energies (26 atoms, 18 k-points, bands at 3 k-points): 3.9 min on 32 vCPUs (AMD EPYC).", "Our DFT code, r²SCAN single point with band energies (26 atoms, 32 k-points, bands at 4 k-points): 33 s on 4 vCPUs (Intel Xeon 6975P-C).", "Our DFT code, r²SCAN DFPT Γ-point phonons, permittivity and Born charges with their ground state (26 atoms, 36 k-points, further k-points of its own for the field's response): 2.1 min on 16 vCPUs (AMD EPYC).", "pydefect, finite-size charge corrections, 24 runs: 2 to 3 s each on 4 vCPUs, summing to 58 s.", "Its runs, timed or not, include those on the perfect crystal, and the semilocal search for the defect's structures."]}}